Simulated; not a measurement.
{"formula": "PtTe2F", "space_group": "C2/m", "property": "effective masses", "method": {"name": "r²SCAN+rVV10 without spin–orbit coupling or phonons, as the bare bands' conductivity masses, averaged over each edge's carriers at 300 K", "program": "The DFT code and BoltzTraP2 26.3.1", "known_error": "In our tests against HSE06 with spin–orbit coupling, r²SCAN's mean masses were 8% off for the electrons of 12 semiconductors and 13% off for the holes of nine, which were mostly too light."}, "notes": ["The layers lie in the bc plane.", "A carrier's mass is the harmonic mean over directions.", "The distance to the next band is the least at one k-point, among the states within 0.1 eV of the edge.", "Spin–orbit coupling on its heavy atoms can change the masses markedly.", "Coordinates of k are in the reciprocal axes of the conventional cell.", "The remaining notes are on the crystal's structure and ground state.", "The ground state's two gaps alone don't show whether spin–orbit coupling has inverted the bands.", "Without spin–orbit coupling, a narrow gap in r²SCAN+rVV10 of a compound of Sb, Te, Hg or Tl can be too wide as well as too narrow.", "With spin–orbit coupling a gap in r²SCAN+rVV10 is usually too narrow, unless the bands are inverted, so it needn't be nearer the real one than the gap without."], "caution": "Some of these results are doubtful; see the notes after them.", "values": {"electron_mass_mₑ": 0.3, "electron_masses_by_direction_mₑ": {"along c": 0.12, "along b": 0.72, "normal to the bc plane": 5.7}, "electron_mass_within_layers_mₑ": 0.2, "electron_density_of_states_mass_mₑ": 1.1, "effective_density_of_conduction_states_at_300_K_per_cm3": 3e+19, "conduction_bottom_at": "near k = (0.37, 0, −0.48)", "distance_to_the_next_conduction_band_eV": 0.92, "hole_mass_mₑ": 0.48, "hole_masses_by_direction_mₑ": {"at 6° from c": 0.32, "at 6° from the normal to the bc plane": 0.45, "along b": 1.1}, "hole_mass_within_layers_mₑ": 0.5, "hole_density_of_states_mass_mₑ": 1.3, "effective_density_of_valence_states_at_300_K_per_cm3": 3.5e+19, "valence_top_at": "zone-boundary point k = (1, 0, −0.5)", "distance_to_the_next_valence_band_eV": 0.16}, "structure": {"cell": {"a": 13.099, "b": 3.953, "c": 7.164, "beta": 103.14}, "sites": [["Pt", "2a", 0, 0, 0], ["Pt", "2d", 0, 0.5, 0.5], ["Te", "4i", 0.1018, 0, 0.3736], ["Te", "4i", 0.3902, 0, 0.1065], ["F", "4i", 0.2744, 0, 0.8606]], "relaxed_in": "r²SCAN+rVV10", "starting_structure": "a calculated one from the Alexandria database"}, "ground_state": {"method": "r²SCAN+rVV10", "program": "dft", "energy_above_hull_meV_per_atom": 94, "magnetic_order": "none"}, "notes_on_the_results": {"notes": ["Spin–orbit coupling may invert these bands, which would make these masses false."]}, "run_times": {"this_property": ["r²SCAN+rVV10 single point with band energies, 5 runs (8 atoms, 128 k-points): from 8 s (bands at 82 k-points) to 15 s (bands at 320 k-points) on 16 vCPUs (AMD EPYC), summing to 58 s.", "BoltzTraP2, band interpolation and Boltzmann transport (8 atoms, 3 bands, 579 irreducible k-points): 6 s on 4 vCPUs (AMD EPYC).", "Together these used 16 vCPU-minutes."]}}